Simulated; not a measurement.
{"formula": "LuCoC", "space_group": "P4_2/mmc", "property": "magnetic moments under pressure", "method": {"name": "r²SCAN, from cells of slightly less and more volume with the shape and atoms relaxed, at 0 K", "program": "dft", "known_error": "In our tests of r²SCAN on three strongly magnetic metals, the net moment's fall with pressure was within 12% of the measured one in two of them, but three times too small in YFe₂, and in 29 crystals whose d ln m/d ln V was 1 or more, another meta-GGA found no magnetic order in half, and typically differed by a factor of two in the rest."}, "notes": ["The remaining notes are on the crystal's structure and ground state.", "r²SCAN can give a metal moments that are too large, or that the real one lacks, and can choose the wrong order."], "structure": {"cell": {"a": 3.598, "c": 6.606}, "sites": [["Lu", "2e", 0, 0, 0.25], ["Co", "2b", 0.5, 0.5, 0], ["C", "2c", 0, 0.5, 0]], "relaxed_in": "r²SCAN", "starting_structure": "a calculated one from the Materials Project"}, "values": {"log_moment_slope_with_log_volume": 1.28, "hydrostatic_bulk_modulus_GPa": 141}, "ground_state": {"method": "r²SCAN", "program": "dft", "energy_above_hull_meV_per_atom": 0, "magnetic_order": "antiferromagnetic"}, "notes_on_the_results": {"notes": ["With 2% less and more volume (steps of 0.02 in ln V), and the shape and atoms relaxed, in the same magnetic order, the pressure changes by +2.92 and −2.71 GPa, which is a bulk modulus of 141 GPa. Each 1% of volume changes a by 0.25% and c by 0.50%.", "The integral of the spin density's size, which is 0.57 μB per atom, changes by −2.63% when squeezed and by +2.48% when stretched, so d ln m/d ln V is 1.28."]}, "run_times": {"this_property": ["r²SCAN relaxation in a fixed cell, 7 runs (24 atoms, 245 k-points, spin-polarised): from 22 s (1 step) to 49 s (3 steps) on 16 vCPUs (AMD EPYC), summing to 4.2 min."]}}